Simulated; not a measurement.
{"film": "amorphous Ga₂O₃", "defect": "an oxygen vacancy", "method": "Plane-wave PAW DFT in VASP 6.6.1, with the potentials In_d, Ga_d_GW, Zn, O and H, at 450 eV, in a periodic amorphous cell of about 72 metal atoms, made self-consistent at the one k-point (¼, ¼, ¼). Each run begins with a rough one in PBEsol, which in a charged cell gives a BRMIX warning, as it starts from neutral atoms. Every run is a single point at a structure that r²SCAN relaxed in our DFT code, in a cell that a learned potential had quenched. A defect's structure is a minimum from a search about one site. It needn't be the lowest there, nor its charge the stable one. The cell has one defect for about 100 O, and a uniform background cancels any charge. Its O are matched to the perfect film's by the least movement, which also names any vacant site, and a distance from the defect is from the nearest of that site and its H. r²SCAN and LAK are meta-GGAs, and HSE06 is a screened hybrid. A quadrupole coupling, as NMR sees it, is C_Q = eQV_zz/h, where V_zz is the largest principal value in size of the electric field gradient at the nucleus, with the atoms at rest and no spin. η is that tensor's asymmetry, from 0 to 1, and near 1 the sign of C_Q means little. Q is 2.85783 for ²H, −25.58 for ¹⁷O, 772 for ¹¹⁵In, 107 for ⁷¹Ga and 122 for ⁶⁷Zn, in mb (Pyykkö, Mol. Phys. 116, 1328, 2018), the last good to 8%. The cores are frozen, so their polarisation is left out. The atoms described are any H, any hydroxyl's O, the nearest metal to any H on metal and, where electrons are trapped, the nearby metal or pair of metals whose spheres gain most s electrons in r²SCAN. Beside an H, those must also match the metals that hold the electrons in our DFT code. If that leaves no O or no metal, the most changed one is added, which is that within 4 Å whose 1s level the defect moves most, up or down. In, Ga and Zn count as bonded to O within 2.65, 2.35 and 2.5 Å, and to H within 2.45, 2.2 and 2.25, and H to O within 1.3.", "film's_making": "The film is modelled by 8 cubic, periodic and stoichiometric cells of 180 atoms, with no surface and no hydrogen of their own. A learned potential cooled each from a melt, at 10 K/ps from 1,900 to 700 K, at no pressure. r²SCAN relaxed the cells to zero pressure, though a cube keeps a shear stress of about 1 GPa, and aged them: it put a vacancy (neutral, and +2) or a proton at each O, or a hydride beside each metal atom, relaxed, undid that and relaxed again, and kept any form that was over 0.04 eV lower with no O–O or metal–metal bond. A wider search can still find lower ones. A sputtered or ALD film isn't made so, and its structure may differ.", "known_errors": "Against PySCF's r²SCAN with all electrons in 11 small molecules, the gradients at In, Ga and Zn were on average 10 to 12% too small with the usual potentials, and 2 to 4% with semicore ones, which free the next s and p shells. With either they were about 4% too small at O, and 3% too large at H. In four cells of amorphous InGaZnO₄, semicore potentials raised In's by 10%, Ga's by 9% and Zn's by 4%. No value here is corrected for that. In five defects' cells with the usual potentials, a cutoff of 600 eV or four k-points moved an element's in r²SCAN by under 1% on average. No larger cell was tried, and no second code has repeated a film.", "lab_check": "Against seven measured couplings of Zn, Ga and O in crystalline oxides and hydroxides, r²SCAN's median miss was 20%, which misses our bar of 15%, LAK's 20% and HSE06's 18%. r²SCAN's were 20 to 26% too small at three Ga, 43% at the one Zn, and up to 17% too large at three O. With semicore potentials, which we tried afterwards, its median miss was 18%. We found none at In or H, or in a film.", "series": "Quadrupole couplings: oxygen vacancies in amorphous Ga₂O₃", "cell": {"name": "cell 6, site 144, from a later search", "atoms_with_no_defect": "Ga72 O108", "side_Å": 12.91, "film's_density_g/cm³": 5.26}, "charge": "+2", "metals_about_the_vacant_site_in_the_perfect_film": "Ga3", "atoms_within_4_Å_of_the_defect_or_described_below,_by_their_numbers_in_this_cell,_xyz_in_Å": "the vacant site: 0.00 0.00 0.00; O 113: 1.59 0.94 0.40; O 85: -1.52 -0.23 -1.40; Ga 2: -2.22 0.81 -0.01; O 93: -1.16 2.21 0.57; Ga 44: 0.02 -0.41 -2.63; O 149: -2.18 0.19 1.77; Ga 8: 2.14 0.11 1.86; O 170: 1.89 0.22 -2.28; Ga 37: 2.34 1.59 -1.08; Ga 40: -0.89 1.51 2.48; O 128: 0.83 0.74 2.97; O 79: 1.74 -1.73 2.12; O 81: 0.78 -2.06 -2.40; O 105: 0.84 -3.48 0.01; Ga 47: 2.36 -2.64 0.63; Ga 24: -2.55 -1.53 -2.28; O 176: 3.38 -1.67 -0.57; Ga 3: 2.68 -1.49 -2.36; O 97: -0.20 1.02 -3.73; Ga 6: -0.13 -3.54 -1.60", "about_this_form": ["The perfect film here is a lower form of the cell, to which the search for this defect led."], "nuclei": [{"nucleus": "¹⁷O of atom 113", "is": "the most changed O within 4 Å", "neighbours_(and_how_many_O_each_metal_has)": "Ga at 1.77 Å (4 O), Ga at 1.78 Å (4 O)", "from_the_defect_Å": 1.89, "in_the_perfect_film": "Ga at 1.82 Å (4 O), Ga at 1.86 Å (4 O), Ga at 2.13 Å (5 O)", "moved_from_there_Å": 1.07, "in_the_perfect_film_in_r²SCAN": {"C_Q_MHz": 5.41, "η": 0.48}, "C_Q_MHz": {"r²SCAN": -5.73, "LAK": -5.34, "HSE06": -5.98}, "η": {"r²SCAN": 0.48, "LAK": 0.46, "HSE06": 0.47}}, {"nucleus": "⁷¹Ga of atom 44", "is": "the most changed metal within 4 Å", "neighbours": "O at 1.82, 1.83, 1.98, 2.01 and 2.22 Å; nearest metal Ga at 2.82 Å", "from_the_defect_Å": 2.66, "in_the_perfect_film": "O at 1.86, 1.87, 1.89, 1.97 and 2.04 Å; nearest metal Ga at 2.91 Å", "moved_from_there_Å": 0.85, "in_the_perfect_film_in_r²SCAN": {"C_Q_MHz": 12.6, "η": 0.87}, "C_Q_MHz": {"r²SCAN": -34.5, "LAK": -34.8, "HSE06": -35.5}, "η": {"r²SCAN": 0.64, "LAK": 0.63, "HSE06": 0.65}}], "other_atoms_within_4_Å": {"columns": "the atom (and its neighbours), its distance from the defect in Å, C_Q in MHz in the perfect film in r²SCAN, the same here in r²SCAN, LAK and HSE06, and η here in r²SCAN", "rows": ["O 85 (Ga3) 2.08 4.05 6.20 5.79 6.40 0.36", "Ga 2 (4 O, was 5 O) 2.36 -19.7 -13.0 -12.8 -13.4 0.52", "O 93 (Ga3) 2.56 3.08 3.53 3.29 3.58 0.06", "O 149 (Ga3) 2.81 5.06 5.16 4.86 5.25 0.46", "Ga 8 (4 O) 2.84 22.7 22.2 22.3 23.3 0.65", "O 170 (Ga3) 2.97 5.83 5.99 5.61 6.14 0.27", "Ga 37 (4 O) 3.03 25.1 25.0 24.8 25.7 0.79", "Ga 40 (5 O) 3.04 17.8 -17.8 -17.7 -18.3 0.40", "O 128 (Ga3) 3.17 5.29 5.54 5.15 5.75 0.45", "O 79 (Ga3) 3.24 6.35 6.63 6.15 6.86 0.67", "O 81 (Ga3) 3.26 4.02 3.88 3.62 4.04 0.18", "O 105 (Ga3) 3.58 5.55 5.43 5.00 5.67 0.56", "Ga 47 (4 O) 3.59 8.9 -6.2 -6.1 -6.4 0.50", "Ga 24 (4 O) 3.74 -8.6 -9.0 -9.1 -9.6 0.79", "O 176 (Ga3) 3.82 6.57 5.90 5.54 6.08 0.62", "Ga 3 (5 O) 3.87 19.1 -19.8 -19.9 -20.5 0.94", "O 97 (Ga3) 3.88 4.68 4.49 4.13 4.68 0.13", "Ga 6 (5 O, was 4 O) 3.89 10.4 14.5 14.7 14.9 0.58"]}, "run_times": ["r²SCAN ground state, with core levels and field gradients, in VASP, 2 runs (179 to 180 atoms): 517 to 766 s each on 16 vCPUs (AMD EPYC, Intel Xeon).", "LAK ground state, with core levels and field gradients, in VASP (179 atoms): 760 s on 16 vCPUs (AMD EPYC).", "HSE06 ground state, with core levels and field gradients, in VASP (179 atoms): 4,497 s on 16 vCPUs (AMD EPYC)."]}